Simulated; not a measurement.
{"formula": "Cu2InGaS4", "space_group": "I-42m", "property": "Raman spectrum", "method": {"name": "harmonic modes at Γ, from force constants, Born charges and Raman tensors by perturbation theory in r²SCAN, with Placzek's formula for a powder's areas at 532 nm and 300 K, off resonance", "program": "The DFT code, with our own scripts for the modes, their symmetries and their areas", "known_error": "In our tests on 40 insulators, half of 110 measured Raman lines were met within 1.4%, and nine in ten within 7%."}, "notes": ["Strongest means of largest area. Widths aren't calculated, and a narrow line may stand taller.", "Only a few kinds of bond are examined in naming a mode's motion, so it may also stretch others.", "Polar modes are given at their transverse frequencies, with only the Raman area that is scattered within about 15 cm⁻¹ of those. Their longitudinal and oblique waves scatter at other frequencies, and are left out of the lines, the total and the shares.", "The remaining notes are on the crystal's structure and ground state.", "r²SCAN puts Cu's and Ag's filled d levels too high, so such a compound's gap is typically 0.6 to 1.1 eV too narrow, and can close."], "caution": "Some of these results are doubtful; see the notes after them.", "values": {"lines_allowed_by_symmetry": 14, "strongest_line_cm-1": null, "strongest_line_percent_of_area": null, "strongest_line_efficiency_1e-9_per_cm_per_sr": null, "total_efficiency_1e-9_per_cm_per_sr": null, "lines": [{"frequency_cm-1": 73, "symmetry": "E", "area_percent_of_strongest": null, "kinetic_energy_and_motion": "Cu 46%, In 34%"}, {"frequency_cm-1": 82, "symmetry": "B1", "area_percent_of_strongest": null, "kinetic_energy_and_motion": "Cu 92%"}, {"frequency_cm-1": 93, "symmetry": "B2", "area_percent_of_strongest": null, "kinetic_energy_and_motion": "In 54%, Ga 30%"}, {"frequency_cm-1": 106, "symmetry": "E", "area_percent_of_strongest": null, "kinetic_energy_and_motion": "Cu 69%, Ga 17%"}, {"frequency_cm-1": 151, "symmetry": "B2", "area_percent_of_strongest": null, "kinetic_energy_and_motion": "Cu 67%, Ga 19%; stretches Cu–S"}, {"frequency_cm-1": 166, "symmetry": "E", "area_percent_of_strongest": null, "kinetic_energy_and_motion": "Ga 36%, Cu 33%, In 22%"}, {"frequency_cm-1": 241, "symmetry": "E", "area_percent_of_strongest": null, "kinetic_energy_and_motion": "S 72%, Cu 21%; stretches Cu–S"}, {"frequency_cm-1": 298, "symmetry": "B1", "area_percent_of_strongest": null, "kinetic_energy_and_motion": "S 92%; stretches Cu–S"}, {"frequency_cm-1": 306, "symmetry": "E", "area_percent_of_strongest": null, "kinetic_energy_and_motion": "S 85%"}, {"frequency_cm-1": 308, "symmetry": "B2", "area_percent_of_strongest": null, "kinetic_energy_and_motion": "S 64%, Ga 20%, In 15%"}, {"frequency_cm-1": 313, "symmetry": "A1", "area_percent_of_strongest": null, "kinetic_energy_and_motion": "S 100%"}, {"frequency_cm-1": 328, "symmetry": "A1", "area_percent_of_strongest": null, "kinetic_energy_and_motion": "S 100%; stretches Ga–S"}, {"frequency_cm-1": 329, "symmetry": "E", "area_percent_of_strongest": null, "kinetic_energy_and_motion": "S 80%, Ga 20%; stretches Ga–S"}, {"frequency_cm-1": 361, "symmetry": "B2", "area_percent_of_strongest": null, "kinetic_energy_and_motion": "S 83%, Ga 16%; stretches Ga–S"}], "optical_modes_by_where_symmetry_allows_them": {"Raman": "2A1 + 2B1", "Raman and infrared": "4B2 + 6E", "neither Raman nor infrared": "A2"}, "mean_electronic_permittivity": 7.91}, "structure": {"cell": {"a": 5.427, "c": 10.775}, "sites": [["Cu", "4d", 0, 0.5, 0.25], ["In", "2a", 0, 0, 0], ["Ga", "2b", 0, 0, 0.5], ["S", "8i", 0.2346, 0.2346, 0.3672]], "relaxed_in": "r²SCAN", "starting_structure": "a calculated one from the Alexandria database"}, "ground_state": {"method": "r²SCAN", "program": "dft", "energy_above_hull_meV_per_atom": 3, "magnetic_order": "none"}, "notes_on_the_results": {"notes": ["In r²SCAN the least direct gap is only 0.59 eV, under our limit of 0.7 eV, below which a response of third order depends strongly on the gap, and may not be converged. So the lines' areas are unsettled, and nothing that rests on them counts as a value.", "By the unsettled areas, the line of largest area, at 313 cm⁻¹ and of symmetry A1, has an efficiency of 10787 × 10⁻⁹ per cm and steradian, and 49% of the area of all the transverse lines. Together, they have 22152 × 10⁻⁹ per cm and steradian.", "In the vibration at 313 cm⁻¹, with the largest move of an atom taken as 0.1 Å, the first-order changes of length include +0.04 Å for Cu–S (2.30 Å long) and −0.10 Å for In–S (2.49 Å long).", "With a least direct gap of only 0.59 eV in r²SCAN, the Raman strengths are rough, and in our test a gap of 1.2 eV gave ZnO the wrong strongest line. They grow fast as a gap narrows, so any error in the gap shows in them, and a laser of 2.33 eV that is near the real gap, or above it, gives other strengths, by resonance.", "A separate calculation of its harmonic spectrum, by frozen waves, found no imaginary mode at its own wavevectors."]}, "run_times": {"this_property": ["r²SCAN DFPT Γ-point phonons, permittivity and Born charges with their ground state (8 atoms, 245 k-points, further k-points of its own for the field's response): 65 s on 16 vCPUs (Intel Xeon).", "r²SCAN DFPT Raman tensors and χ⁽²⁾ with their ground state (8 atoms, 5×5×5 k-mesh, 8×8×8 k-mesh for the density and further k-points of its own for the field's response): 5.5 min on 16 vCPUs (Intel Xeon).", "Together these used 1.8 vCPU-hours."]}}